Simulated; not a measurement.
{"series": "ZrO2 with 2 X on cation sites, in a cell of 32 formula units, as a (111) film at -2% strain", "what_changes": "the element X", "about": "These values are gathered from the members' own records, and the series may have further members that aren't given here. A pair of members is compared in the methods that have both. The methods disagree on it if two put it in opposite orders, each by more than any stated margin, and it's otherwise too close to tell if one is within that margin. Signs are counted likewise. A percentage is null where the mean size is within the margin. Agreement between methods doesn't show that they're right.", "quantities": [{"quantity": "the monoclinic (P2₁/c) phase's energy over that of the polar phase in the film's named orientation, in meV per formula unit"}, {"quantity": "the tetragonal (P4₂/nmc) phase's energy over that of the polar phase in the film's named orientation, in meV per formula unit"}, {"quantity": "the best-oriented polar phase's energy over that of the polar phase in the film's named orientation, in meV per formula unit"}, {"quantity": "the polar phase's gap, in eV", "methods_and_checks": ["DFT, from structures that the learned potential PET-MAD proposed. Each semilocal functional has its own relaxations, and any other method is a single point on those of r²SCAN+rVV10. A film is a bulk cell, strained from its own composition's stress-free polar phase. The gap counts a defect's level. The nearest checks against measurements follow. The HSE06 gap, against a film of Hf0.5Zr0.5O2: 6% too high on 1 value (mark 10%). This met our marks."], "agreement": {"margin": 0.03, "all methods": {"on_each_pair's_order": {"agree": 8, "disagree": 1, "too_close_to_tell": 1}}}}, {"quantity": "the barrier to uniform reversal by the tetragonal structure, in meV per formula unit"}, {"quantity": "the barrier to uniform reversal across the cation planes, in meV per formula unit"}, {"quantity": "the barrier on the lowest free path found, in meV per formula unit"}, {"quantity": "the polarisation that reverses by the tetragonal structure, in μC/cm²", "methods_and_checks": ["DFT, from structures that the learned potential PET-MAD proposed. Each semilocal functional has its own relaxations, and any other method is a single point on those of r²SCAN+rVV10. A film is a bulk cell, strained from its own composition's stress-free polar phase. The nearest checks against measurements follow, for r²SCAN+rVV10. The polarisation by the tetragonal route, against spontaneous ones inferred from Y-doped HfO2 films: 12% off on 3 values (mark 20%). This met our marks. That polarisation, against √3 times the remanent one of (111) HfO2 films with Ce, Y or Zr: 2.1 times as large on 5 values (mark 20%); the changes are 46% off; 2 of 2 go the right way. This missed our marks. A remanent value counts only the part of a film that is polar and switches."], "agreement": {"margin": 0.3, "all methods": {"on_each_pair's_order": {"agree": 6, "disagree": 0}}}}, {"quantity": "the polarisation that reverses across the cation planes, in μC/cm²", "methods_and_checks": ["DFT, from structures that the learned potential PET-MAD proposed. Each semilocal functional has its own relaxations, and any other method is a single point on those of r²SCAN+rVV10. A film is a bulk cell, strained from its own composition's stress-free polar phase. The nearest checks against measurements follow, for r²SCAN+rVV10. The polarisation by the tetragonal route, against spontaneous ones inferred from Y-doped HfO2 films: 12% off on 3 values (mark 20%). This met our marks. That polarisation, against √3 times the remanent one of (111) HfO2 films with Ce, Y or Zr: 2.1 times as large on 5 values (mark 20%); the changes are 46% off; 2 of 2 go the right way. This missed our marks. A remanent value counts only the part of a film that is polar and switches."]}]}